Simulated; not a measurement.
{"material": "amorphous SiO₂/largely crystalline HfO₂ with an oxide layer of 50% Dy and 50% La", "family": "dipole layers between amorphous silica and largely crystalline hafnia", "design": {"dopant": "La", "codopant": "Dy", "share": 50}, "added_cations_1e14_per_cm2": {"Dy": 3.63, "La": 3.63}, "method": "Learned potentials made this structure. NEP89 quenched the two films, and PET-MAD relaxed them, and then, with every mass set to 25 u, melted the middle of the stack at 5000 K, held it at 3200 K for 4.5 ps, cooled it to 1400 K in 9 ps and then to 100 K, and relaxed it. r²SCAN in our DFT code at 500 eV (PAW, Γ point, dipole correction) then relaxed it for up to 12 steps, towards 0.12 eV/Å. Atoms tagged 0 stayed where the potentials put them, and those tagged 2 moved as one body. The undoped stacks' and crystalline oxides' values were calculated beforehand in our DFT code, with the same PAW files. A threshold shift is the vacuum step of a blank, which is the same stack with a layer of HfO₂, less this stack's. The learned potential is poor for open 4f shells, so it melted Y in place of Dy, and only the DFT relaxation tells the two apart. There Dy is trivalent, with its 4f electrons held in the core, so their levels are left out of the gap.", "check_against_measurements": "This method missed its check: for six elements, differences between mean shifts were 0.32 V off, where 0.25 was allowed and predicting no change gives 0.44. That supports a large change's direction, and not its size. The other quantities are unchecked. Measured with Dy alone, in other stacks: about −0.25 V from a 1 nm cap, of which an unknown share reached the interface (Van Elshocht et al., Journal of Vacuum Science and Technology B 27, 209, 2009).", "limits": "There is no silicon channel, gate metal or fixed charge, and the layer was put at the interface by hand. The potentials have no explicit long-range electrostatics. PET-MAD's energies favour large dipoles more than r²SCAN's do, so it probably exaggerates differences between layers. The slab's free faces can set its gap. The melt's height is fixed by an assumed volume for each oxide, which the added thickness mostly repeats.", "note": "This is one small glass. Its step scatters from glass to glass by 0.6 to 1.2 V, depending on the layer, so only the mean of many is a prediction. A state's shares are as our DFT code divides it among the atoms, and another division would give other shares.", "caution": "Some of these results are doubtful; see the notes after them.", "zero_of_the_shifts": "The blank only adds HfO₂ to HfO₂, which should shift nothing, yet its vacuum step lies 0.26 ± 0.05 V from that of the stack with no layer, for an unknown cause. So the zero of these shifts is unsure by about that much, and those from the blank were mostly more negative than the measured ones.", "threshold_shift_of_all_cells_V": {"mean": -0.479, "standard_error": 0.073, "cells": 128, "mean_from_the_stack_with_no_layer": -0.215}, "r2SCAN": {"vacuum_step_hafnia_less_silica_eV": -1.435, "slab_gap_eV": 3.855, "highest_filled_state_shares": {"Si": 0.0, "O": 0.95, "Hf": 0.04, "La": 0.01, "Dy": 0.0}, "lowest_empty_state_shares": {"Si": 0.0, "O": 0.4, "Hf": 0.59, "La": 0.01, "Dy": 0.0}, "threshold_shift_V": -0.406, "largest_force_left_eV_per_angstrom": 0.106, "dopants": {"Dy": {"effective_coordination_number": 5.75, "oxygen_bond_angstrom": 2.309, "share_of_its_oxygens_on_Si": 0.62, "share_of_its_oxygens_on_Hf": 0.57}, "La": {"effective_coordination_number": 5.53, "oxygen_bond_angstrom": 2.453, "share_of_its_oxygens_on_Si": 0.55, "share_of_its_oxygens_on_Hf": 0.6}}, "Si_O_Si_bridges": 39, "oxygens_on_one_Si": 18, "O_O_bonds": 0}, "structure_from_the_learned_potentials": {"cell_angstrom": [10.5, 10.5, 29.0], "elements": "Si O O O O Si Si O O O Si O Si O O Si Si O Si Si O O O O O O O Si O O Si O O O O O O O Si O Si Si O O Si O Si O O O O Si O O O O Si O O O Si O O Si O O Si O O Si Si Si O O O O Hf O O Hf Hf O O O O O Hf O O O O O Hf O O O Hf O O O O O O Hf O O Hf Hf Hf O O O O O Hf O O Hf Hf Hf O O Hf O O Hf O O O O Hf Hf O O Hf O Hf O Hf Hf O Hf Hf O O La O Dy O O O O Dy La La O O O Dy Dy O La O O", "tags": "11111010010010001101010101001101001111001001101010010010000111100101101111211121121112111212112221221111212212122111111222222121212211222212222211111111111111111111", "positions_angstrom": [[6.532, 2.81, 16.54], [4.786, 7.317, 12.125], [0.782, 9.479, 12.412], [7.097, 0.576, 13.189], [4.292, 8.463, 15.034], [1.683, 9.349, 5.997], [9.164, 6.898, 9.704], [3.358, 4.165, 8.593], [4.925, 0.256, 5.755], [8.468, 8.182, 10.344], [9.61, 0.079, 6.182], [5.833, 0.377, 8.222], [3.511, 1.967, 11.515], [0.012, 7.313, 8.874], [5.95, 8.423, 5.426], [5.747, 9.278, 8.492], [8.297, 2.029, 10.115], [1.557, 5.015, 10.208], [7.364, 8.308, 6.27], [6.312, 1.548, 12.181], [2.105, 6.207, 7.841], [9.761, 6.018, 10.966], [8.967, 1.576, 6.004], [8.252, 3.545, 10.785], [4.511, 8.769, 7.546], [5.346, 8.782, 9.984], [7.072, 8.589, 7.853], [4.584, 9.181, 5.952], [9.413, 1.071, 10.731], [2.244, 0.968, 11.953], [1.116, 0.447, 8.302], [3.356, 3.385, 12.179], [8.209, 4.13, 6.694], [3.106, 8.949, 5.274], [1.544, 6.574, 12.361], [5.851, 5.836, 14.008], [6.889, 1.342, 10.677], [7.129, 8.062, 13.212], [8.014, 2.541, 6.926], [8.266, 6.064, 8.594], [4.254, 7.036, 15.903], [0.682, 6.831, 7.469], [0.907, 7.991, 6.391], [10.197, 2.911, 14.619], [6.241, 6.789, 12.777], [1.533, 2.036, 8.287], [10.002, 4.297, 13.812], [8.243, 2.182, 8.498], [3.652, 6.636, 9.854], [2.145, 10.183, 7.309], [6.48, 2.259, 6.518], [1.779, 10.02, 11.27], [10.131, 0.107, 7.739], [10.202, 5.732, 6.813], [7.542, 4.045, 16.707], [7.892, 6.78, 6.1], [8.597, 5.654, 7.044], [3.987, 2.076, 7.327], [8.492, 9.428, 5.862], [6.874, 5.717, 11.664], [0.716, 5.507, 11.507], [6.335, 3.185, 12.525], [0.42, 4.217, 12.476], [5.31, 1.259, 6.959], [0.48, 10.253, 5.303], [3.578, 1.906, 9.912], [3.064, 2.584, 8.526], [1.3, 10.27, 9.772], [3.034, 8.93, 11.302], [2.675, 5.5, 9.16], [4.202, 7.885, 10.717], [7.514, 4.266, 12.03], [1.48, 8.954, 15.443], [3.751, 10.495, 20.125], [1.842, 9.217, 21.912], [2.564, 3.182, 14.995], [9.436, 2.114, 16.435], [2.798, 4.009, 17.504], [8.84, 9.217, 21.91], [3.053, 9.579, 16.694], [1.981, 7.543, 19.552], [3.592, 8.89, 23.725], [5.062, 9.674, 17.426], [8.28, 6.075, 18.496], [0.131, 0.015, 20.18], [1.838, 1.244, 21.71], [2.038, 4.106, 19.413], [0.136, 7.83, 20.162], [3.547, 5.283, 20.149], [5.341, 3.965, 21.911], [10.16, 3.953, 17.244], [8.842, 3.969, 21.914], [5.323, 9.401, 19.383], [5.648, 6.602, 16.597], [3.591, 1.198, 23.665], [0.09, 6.45, 23.675], [3.593, 10.33, 22.194], [6.851, 4.151, 19.931], [7.091, 6.449, 23.67], [1.842, 3.968, 21.909], [6.739, 7.982, 19.773], [10.093, 0.645, 17.664], [1.509, 5.947, 18.584], [5.602, 2.465, 19.937], [0.094, 3.639, 23.724], [4.019, 7.914, 19.633], [5.341, 7.744, 23.301], [0.09, 10.332, 22.195], [8.998, 4.21, 18.884], [7.09, 3.639, 23.726], [5.291, 3.018, 15.468], [0.09, 8.892, 23.724], [8.839, 1.245, 21.714], [2.798, 0.946, 17.669], [3.57, 2.417, 16.562], [1.739, 9.26, 18.337], [3.176, 7.396, 17.079], [8.912, 0.531, 19.354], [8.78, 7.602, 19.683], [8.84, 7.745, 23.301], [8.842, 6.496, 21.716], [3.592, 6.448, 23.673], [5.34, 2.493, 23.3], [5.339, 1.244, 21.714], [0.091, 1.198, 23.667], [1.915, 0.745, 19.482], [7.089, 8.89, 23.725], [10.471, 4.701, 20.115], [5.339, 6.492, 21.717], [6.837, 0.376, 19.954], [8.841, 2.493, 23.3], [1.84, 7.746, 23.304], [1.01, 2.431, 19.25], [3.258, 6.089, 14.928], [0.091, 5.084, 22.201], [5.342, 9.215, 21.908], [3.592, 5.082, 22.199], [7.092, 1.197, 23.671], [10.166, 9.284, 16.589], [7.092, 5.08, 22.199], [1.84, 6.496, 21.72], [1.841, 2.493, 23.296], [7.092, 10.331, 22.197], [3.591, 3.639, 23.724], [10.234, 7.26, 16.806], [8.242, 6.37, 15.951], [7.468, 1.534, 16.074], [1.343, 5.62, 16.462], [5.558, 2.422, 17.832], [3.712, 2.714, 19.823], [8.412, 8.877, 15.668], [4.75, 1.142, 12.176], [4.274, 4.283, 13.9], [6.451, 9.819, 15.135], [8.772, 9.651, 11.927], [8.441, 4.453, 13.351], [3.248, 0.638, 15.273], [8.442, 2.303, 18.573], [2.38, 8.011, 13.611], [1.454, 1.413, 14.181], [10.288, 0.545, 15.29], [5.423, 6.082, 19.043], [8.795, 9.197, 18.468], [10.293, 5.558, 14.766]]}, "structure_after_r2SCAN": {"cell_angstrom": [10.5, 10.5, 29.0], "elements": "Si O O O O Si Si O O O Si O Si O O Si Si O Si Si O O O O O O O Si O O Si O O O O O O O Si O Si Si O O Si O Si O O O O Si O O O O Si O O O Si O O Si O O Si O O Si Si Si O O O O Hf O O Hf Hf O O O O O Hf O O O O O Hf O O O Hf O O O O O O Hf O O Hf Hf Hf O O O O O Hf O O Hf Hf Hf O O Hf O O Hf O O O O Hf Hf O O Hf O Hf O Hf Hf O Hf Hf O O La O Dy O O O O Dy La La O O O Dy Dy O La O O", "tags": "11111010010010001101010101001101001111001001101010010010000111100101101111211121121112111212112221221111212212122111111222222121212211222212222211111111111111111111", "positions_angstrom": [[6.444, 2.527, 16.377], [4.716, 7.268, 12.092], [0.858, 9.538, 12.449], [7.014, 0.485, 13.08], [4.283, 8.181, 14.88], [1.683, 9.349, 5.997], [9.158, 6.896, 9.697], [3.358, 4.165, 8.593], [4.925, 0.256, 5.755], [8.484, 8.181, 10.353], [9.61, 0.079, 6.182], [5.833, 0.377, 8.222], [3.466, 2.013, 11.448], [0.012, 7.313, 8.874], [5.95, 8.423, 5.426], [5.747, 9.278, 8.492], [8.221, 1.995, 10.104], [1.514, 5.016, 10.145], [7.364, 8.308, 6.27], [6.247, 1.523, 12.13], [2.105, 6.207, 7.841], [9.693, 5.947, 10.924], [8.967, 1.576, 6.004], [8.238, 3.501, 10.773], [4.511, 8.769, 7.546], [5.346, 8.778, 9.983], [7.072, 8.589, 7.853], [4.584, 9.181, 5.952], [9.285, 0.997, 10.753], [2.206, 1.018, 11.9], [1.116, 0.447, 8.302], [3.377, 3.514, 11.904], [8.209, 4.13, 6.694], [3.106, 8.949, 5.274], [1.411, 6.521, 12.312], [5.802, 5.75, 13.946], [6.758, 1.4, 10.601], [7.05, 7.997, 13.108], [8.014, 2.541, 6.926], [8.266, 6.064, 8.594], [4.199, 6.744, 15.722], [0.682, 6.831, 7.469], [0.907, 7.991, 6.391], [10.164, 2.603, 14.423], [6.174, 6.711, 12.717], [1.533, 2.036, 8.287], [10.029, 4.04, 13.692], [8.243, 2.182, 8.498], [3.651, 6.635, 9.828], [2.145, 10.183, 7.309], [6.48, 2.259, 6.518], [1.802, 10.05, 11.241], [10.131, 0.107, 7.739], [10.202, 5.732, 6.813], [7.532, 3.698, 16.476], [7.892, 6.78, 6.1], [8.597, 5.654, 7.044], [3.987, 2.076, 7.327], [8.492, 9.428, 5.862], [6.846, 5.658, 11.622], [0.645, 5.425, 11.443], [6.318, 3.147, 12.524], [0.387, 4.073, 12.324], [5.31, 1.259, 6.959], [0.48, 10.253, 5.303], [3.583, 1.822, 9.859], [3.064, 2.584, 8.526], [1.272, 10.257, 9.764], [3.023, 8.923, 11.266], [2.675, 5.5, 9.16], [4.193, 7.88, 10.683], [7.492, 4.215, 12.006], [1.406, 8.938, 15.23], [3.707, 10.117, 19.918], [1.805, 8.83, 21.694], [2.548, 2.779, 14.698], [9.296, 1.86, 16.231], [2.677, 3.694, 17.267], [8.803, 8.83, 21.693], [3.01, 9.313, 16.555], [1.915, 7.336, 19.422], [3.555, 8.504, 23.507], [5.004, 9.402, 17.273], [8.243, 5.756, 18.286], [0.107, -0.279, 19.971], [1.8, 0.858, 21.493], [1.968, 3.798, 19.188], [0.073, 7.556, 20.04], [3.622, 4.749, 19.936], [5.304, 3.579, 21.693], [10.092, 3.683, 17.073], [8.805, 3.582, 21.696], [5.285, 9.051, 19.21], [5.517, 6.26, 16.511], [3.553, 0.811, 23.447], [0.053, 6.064, 23.457], [3.555, 9.943, 21.976], [6.808, 3.813, 19.758], [7.054, 6.062, 23.452], [1.805, 3.582, 21.691], [6.734, 7.666, 19.61], [10.033, 0.394, 17.424], [1.556, 5.708, 18.466], [5.474, 2.137, 19.764], [0.056, 3.252, 23.506], [3.989, 7.539, 19.429], [5.304, 7.358, 23.083], [0.053, 9.945, 21.977], [8.965, 3.891, 18.709], [7.052, 3.252, 23.508], [5.245, 2.782, 15.291], [0.053, 8.506, 23.506], [8.802, 0.858, 21.496], [2.617, 0.707, 17.394], [3.499, 2.132, 16.299], [1.736, 9.004, 18.21], [3.04, 7.165, 16.81], [8.89, 0.249, 19.158], [8.749, 7.28, 19.477], [8.803, 7.358, 23.083], [8.805, 6.11, 21.499], [3.555, 6.062, 23.455], [5.303, 2.107, 23.082], [5.301, 0.857, 21.496], [0.053, 0.812, 23.449], [1.889, 0.51, 19.287], [7.052, 8.504, 23.507], [10.441, 4.438, 19.909], [5.302, 6.105, 21.499], [6.793, 0.047, 19.737], [8.804, 2.107, 23.082], [1.803, 7.359, 23.086], [0.876, 2.154, 19.098], [3.202, 5.812, 14.747], [0.054, 4.697, 21.984], [5.305, 8.829, 21.69], [3.555, 4.696, 21.981], [7.054, 0.811, 23.453], [10.001, 9.029, 16.392], [7.054, 4.694, 21.981], [1.802, 6.11, 21.502], [1.804, 2.107, 23.078], [7.055, 9.945, 21.979], [3.554, 3.253, 23.506], [10.242, 7.033, 16.628], [8.241, 6.036, 15.75], [7.323, 1.209, 15.951], [1.35, 5.418, 16.322], [5.462, 2.206, 17.671], [3.55, 2.225, 19.606], [8.244, 8.494, 15.578], [4.666, 1.205, 12.197], [4.259, 4.081, 13.751], [6.336, 9.588, 14.988], [8.787, 9.605, 11.998], [8.449, 4.358, 13.318], [3.364, 0.299, 15.088], [8.383, 2.001, 18.37], [2.407, 7.891, 13.483], [1.358, 0.869, 14.135], [9.924, 0.208, 15.01], [5.42, 5.736, 18.87], [8.784, 8.908, 18.29], [10.348, 5.261, 14.677]]}, "notes_on_the_results": {"known_limit": "Where our DFT code holds a lanthanide's 4f shell in the core, it uses pslibrary's PAW files with an added f projector. That projector was set by agreement with VASP, so a repeat in VASP isn't wholly independent. "}, "run_times": ["melt and quench of 2 cells with the learned potential PET-MAD, 64 runs (164 atoms): 2,774 to 5,912 s each on 4 vCPUs (AMD EPYC, Intel Xeon).", "r²SCAN relaxation in our DFT code, 128 runs (164 atoms): 111 to 2,070 s each on 16 vCPUs (AMD EPYC, Intel Xeon).", "HSE06 single point in our DFT code, 4 runs (164 atoms): 469 to 1,177 s each on 16 vCPUs (AMD EPYC, Intel Xeon)."]}